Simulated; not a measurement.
{"material": "amorphous SiO₂/largely crystalline HfO₂ with an oxide layer of 50% La and 50% Y", "family": "dipole layers between amorphous silica and largely crystalline hafnia", "design": {"dopant": "Y", "codopant": "La", "share": 50}, "added_cations_1e14_per_cm2": {"La": 3.63, "Y": 3.63}, "method": "Learned potentials made this structure. NEP89 quenched the two films, and PET-MAD relaxed them, and then, with every mass set to 25 u, melted the middle of the stack at 5000 K, held it at 3200 K for 4.5 ps, cooled it to 1400 K in 9 ps and then to 100 K, and relaxed it. r²SCAN at 500 eV (PAW, Γ point, dipole correction) then relaxed it for up to 12 steps, towards 0.12 eV/Å. Atoms tagged 0 stayed where the potentials put them, and those tagged 2 moved as one body. The undoped stacks' and crystalline oxides' values were calculated beforehand in the DFT code, with the same PAW files. A threshold shift is the vacuum step of a blank, which is the same stack with a layer of HfO₂, less this stack's.", "check_against_measurements": "This method missed its check: for six elements, differences between mean shifts were 0.32 V off, where 0.25 was allowed and predicting no change gives 0.44. That supports a large change's direction, and not its size. The other quantities are unchecked. Measured with Y alone, in other stacks: −0.14 V for 0.1 nm of its oxide, and −0.22 V for 0.7 nm (Zheng et al., IEEE Transactions on Electron Devices, 2022).", "limits": "There is no silicon channel, gate metal or fixed charge, and the layer was put at the interface by hand. The potentials have no explicit long-range electrostatics. PET-MAD's energies favour large dipoles more than r²SCAN's do, so it probably exaggerates differences between layers. The slab's free faces can set its gap. The melt's height is fixed by an assumed volume for each oxide, which the added thickness mostly repeats.", "note": "This is one small glass. Its step scatters from glass to glass by 0.6 to 1.2 V, depending on the layer, so only the mean of many is a prediction. A state's shares are as the DFT code divides it among the atoms, and another division would give other shares.", "zero_of_the_shifts": "The blank only adds HfO₂ to HfO₂, which should shift nothing, yet its vacuum step lies 0.26 ± 0.05 V from that of the stack with no layer, for an unknown cause. So the zero of these shifts is unsure by about that much, and those from the blank were mostly more negative than the measured ones.", "threshold_shift_of_all_cells_V": {"mean": -0.47, "standard_error": 0.073, "cells": 127, "mean_from_the_stack_with_no_layer": -0.209}, "r2SCAN": {"vacuum_step_hafnia_less_silica_eV": -1.451, "slab_gap_eV": 4.019, "highest_filled_state_shares": {"Si": 0.02, "O": 0.93, "Hf": 0.0, "La": 0.02, "Y": 0.03}, "lowest_empty_state_shares": {"Si": 0.0, "O": 0.41, "Hf": 0.32, "La": 0.16, "Y": 0.11}, "threshold_shift_V": 0.21, "largest_force_left_eV_per_angstrom": 0.099, "dopants": {"La": {"effective_coordination_number": 4.29, "oxygen_bond_angstrom": 2.379, "share_of_its_oxygens_on_Si": 0.53, "share_of_its_oxygens_on_Hf": 0.59}, "Y": {"effective_coordination_number": 5.05, "oxygen_bond_angstrom": 2.258, "share_of_its_oxygens_on_Si": 0.32, "share_of_its_oxygens_on_Hf": 0.68}}, "Si_O_Si_bridges": 41, "oxygens_on_one_Si": 14, "O_O_bonds": 0}, "structure_from_the_learned_potentials": {"cell_angstrom": [10.5, 10.5, 29.0], "elements": "Si Si O O O O Si Si O Si Si Si O O Si O O O O O Si Si Si O Si Si O O Si Si O Si O O O O O Si Si O O O O O O O O O O O Si O Si O O O Si O O O Si O O O O O O O O Si Si O O O O O Hf Hf Hf O O O Hf O O O O O Hf O Hf O Hf O O O O Hf O O Hf O Hf Hf Hf O O Hf Hf O Hf O O O O O Hf O O O O O Hf Hf Hf O Hf O Hf O O O O O O Hf O O O O O Hf O Hf La O O Y O O O La O O Y O Y La O Y O La O O", "tags": "11101110100010000010101010011111000100001110011001001010010111100110010111211111121212222121212112221222111211222212111221212112221111222222112111111111111111111111", "positions_angstrom": [[1.835, 1.618, 10.888], [8.02, 1.114, 8.958], [1.778, 5.664, 9.294], [2.651, 1.291, 7.002], [3.23, 1.563, 11.628], [6.862, 9.726, 12.015], [3.168, 8.534, 12.329], [8.625, 1.405, 5.892], [8.818, 5.211, 12.618], [2.862, 2.906, 6.932], [1.826, 6.92, 8.285], [10.411, 3.842, 5.842], [3.678, 6.992, 12.391], [6.499, 3.457, 7.165], [7.624, 4.631, 7.21], [4.256, 3.054, 6.011], [7.015, 5.874, 6.386], [8.949, 10.359, 5.47], [6.911, 7.052, 12.17], [7.37, 8.236, 5.344], [9.446, 1.92, 11.327], [3.783, 0.12, 7.039], [2.487, 4.268, 9.708], [3.461, 9.398, 6.008], [7.695, 8.409, 11.655], [7.291, 8.768, 8.55], [8.755, 1.414, 7.535], [3.872, 4.631, 13.466], [5.214, 4.005, 14.061], [7.764, 3.853, 9.998], [5.657, 2.55, 13.575], [3.062, 5.47, 12.339], [2.096, 7.242, 5.139], [6.136, 8.044, 7.66], [7.091, 1.838, 5.406], [1.603, 5.741, 16.166], [9.135, 4.276, 6.755], [0.604, 6.722, 5.626], [6.324, 7.329, 6.196], [3.176, 3.6, 8.391], [0.716, 3.059, 15.818], [9.16, 8.41, 12.426], [7.12, 2.387, 9.532], [7.843, 4.937, 8.773], [9.776, 2.42, 5.26], [7.676, 8.168, 10.0], [1.668, 8.328, 9.085], [1.421, 3.504, 6.425], [3.222, 7.095, 7.462], [9.215, 3.375, 10.589], [3.409, 7.758, 5.984], [8.639, 8.682, 7.591], [7.275, 5.504, 12.352], [4.869, 7.239, 5.475], [3.557, 9.136, 10.85], [10.0, 7.893, 5.361], [8.78, 8.806, 5.942], [1.698, 0.339, 9.872], [7.026, 10.352, 8.798], [6.809, 4.51, 11.132], [1.229, 4.29, 16.773], [1.502, 5.481, 12.654], [0.468, 1.461, 11.84], [5.224, 0.85, 6.815], [3.758, 9.966, 8.5], [10.388, 7.681, 17.673], [3.457, 4.713, 10.925], [0.204, 5.249, 5.006], [0.657, 6.54, 7.243], [2.628, 9.549, 9.584], [5.748, 2.313, 6.293], [9.088, 0.829, 10.148], [2.164, 7.984, 18.817], [3.436, 1.457, 19.288], [7.871, 2.487, 23.989], [6.239, 0.797, 18.077], [3.826, 7.46, 19.947], [3.203, 3.619, 19.426], [0.054, 7.742, 19.669], [7.298, 2.044, 15.968], [2.475, 3.715, 17.639], [2.621, 5.991, 23.983], [2.222, 10.276, 18.968], [10.313, 2.489, 23.932], [8.62, 1.818, 12.691], [7.873, 5.985, 23.984], [2.614, 9.49, 23.986], [10.266, 7.742, 21.975], [9.017, 7.738, 23.562], [9.727, 0.463, 15.381], [6.43, 9.486, 22.462], [8.952, 6.328, 19.506], [9.018, 0.736, 23.564], [0.897, 6.004, 20.378], [7.544, 4.233, 22.172], [5.708, 9.229, 15.653], [0.428, 0.848, 18.249], [3.765, 0.738, 23.562], [5.017, 0.736, 21.977], [7.546, 0.734, 22.176], [0.877, 1.056, 16.197], [5.017, 7.736, 21.975], [3.765, 7.739, 23.559], [3.767, 4.238, 23.563], [1.519, 7.728, 16.492], [6.426, 9.452, 20.341], [0.024, 4.549, 17.865], [1.181, 5.991, 22.456], [3.74, 9.953, 15.312], [3.5, 5.515, 19.871], [6.431, 5.985, 22.461], [7.545, 7.738, 22.174], [5.017, 4.237, 21.979], [10.268, 0.738, 21.976], [8.727, 3.08, 19.74], [10.314, 5.99, 23.929], [10.29, 4.326, 19.866], [5.224, 7.544, 18.597], [1.241, 2.959, 20.215], [2.295, 7.742, 22.168], [2.296, 0.741, 22.17], [0.847, 9.639, 20.328], [6.43, 2.484, 22.462], [5.558, 2.516, 16.8], [1.178, 9.491, 22.457], [5.134, 4.175, 15.684], [5.274, 0.609, 19.823], [10.309, 9.491, 23.931], [1.182, 2.49, 22.459], [2.62, 2.49, 23.988], [0.398, 8.195, 14.957], [8.885, 9.077, 19.551], [6.503, 5.968, 20.331], [6.283, 2.315, 20.419], [5.056, 9.486, 23.929], [9.018, 4.235, 23.559], [5.062, 2.486, 23.936], [5.063, 5.99, 23.935], [7.866, 9.487, 23.994], [2.296, 4.24, 22.172], [4.301, 1.226, 16.047], [7.248, 7.744, 19.434], [10.268, 4.236, 21.973], [6.88, 4.118, 19.512], [7.541, 10.218, 16.423], [9.372, 5.4, 15.16], [2.204, 9.953, 16.965], [9.497, 0.68, 19.893], [1.518, 3.056, 10.188], [5.088, 3.523, 18.573], [1.581, 8.63, 12.531], [5.418, 6.956, 16.347], [4.016, 9.538, 13.33], [7.305, 4.656, 17.68], [0.152, 9.947, 13.43], [1.878, 0.326, 14.623], [8.946, 6.037, 17.133], [5.35, 0.866, 12.027], [3.434, 7.956, 15.835], [10.352, 6.557, 13.422], [6.502, 5.013, 13.732], [8.608, 3.325, 14.491], [7.475, 7.754, 17.398], [3.814, 9.574, 19.989]]}, "structure_after_r2SCAN": {"cell_angstrom": [10.5, 10.5, 29.0], "elements": "Si Si O O O O Si Si O Si Si Si O O Si O O O O O Si Si Si O Si Si O O Si Si O Si O O O O O Si Si O O O O O O O O O O O Si O Si O O O Si O O O Si O O O O O O O O Si Si O O O O O Hf Hf Hf O O O Hf O O O O O Hf O Hf O Hf O O O O Hf O O Hf O Hf Hf Hf O O Hf Hf O Hf O O O O O Hf O O O O O Hf Hf Hf O Hf O Hf O O O O O O Hf O O O O O Hf O Hf La O O Y O O O La O O Y O Y La O Y O La O O", "tags": "11101110100010000010101010011111000100001110011001001010010111100110010111211111121212222121212112221222111211222212111221212112221111222222112111111111111111111111", "positions_angstrom": [[1.726, 1.621, 10.796], [7.999, 1.118, 8.943], [1.774, 5.668, 9.286], [2.651, 1.291, 7.002], [3.13, 1.592, 11.519], [6.716, 9.662, 11.972], [2.921, 8.497, 12.296], [8.625, 1.405, 5.892], [8.527, 5.129, 12.629], [2.862, 2.906, 6.932], [1.826, 6.92, 8.285], [10.411, 3.842, 5.842], [3.421, 6.95, 12.383], [6.499, 3.457, 7.165], [7.624, 4.631, 7.21], [4.256, 3.054, 6.011], [7.015, 5.874, 6.386], [8.949, 10.359, 5.47], [6.668, 7.001, 12.058], [7.37, 8.236, 5.344], [9.381, 1.894, 11.336], [3.783, 0.12, 7.039], [2.421, 4.242, 9.686], [3.461, 9.398, 6.008], [7.525, 8.331, 11.62], [7.291, 8.768, 8.55], [8.755, 1.414, 7.535], [3.559, 4.581, 13.522], [4.95, 3.967, 14.019], [7.679, 3.839, 9.984], [5.494, 2.547, 13.516], [2.816, 5.419, 12.34], [2.096, 7.242, 5.139], [6.136, 8.044, 7.66], [7.091, 1.838, 5.406], [1.193, 5.59, 16.12], [9.135, 4.276, 6.755], [0.604, 6.722, 5.626], [6.324, 7.329, 6.196], [3.176, 3.6, 8.391], [0.218, 2.92, 15.746], [8.949, 8.268, 12.437], [7.084, 2.382, 9.472], [7.843, 4.937, 8.773], [9.776, 2.42, 5.26], [7.64, 8.128, 9.98], [1.634, 8.336, 9.051], [1.421, 3.504, 6.425], [3.222, 7.095, 7.462], [9.096, 3.366, 10.663], [3.409, 7.758, 5.984], [8.639, 8.682, 7.591], [7.006, 5.456, 12.298], [4.869, 7.239, 5.475], [3.431, 9.142, 10.863], [10.0, 7.893, 5.361], [8.78, 8.806, 5.942], [1.624, 0.346, 9.777], [7.026, 10.352, 8.798], [6.625, 4.46, 11.052], [0.767, 4.139, 16.699], [1.25, 5.427, 12.588], [0.411, 1.457, 11.794], [5.224, 0.85, 6.815], [3.758, 9.966, 8.5], [9.951, 7.533, 17.611], [3.316, 4.646, 10.972], [0.204, 5.249, 5.006], [0.657, 6.54, 7.243], [2.577, 9.565, 9.544], [5.748, 2.313, 6.293], [9.054, 0.827, 10.137], [1.71, 7.842, 18.774], [2.989, 1.293, 19.224], [7.384, 2.335, 23.95], [5.828, 0.666, 18.06], [3.358, 7.293, 19.907], [2.748, 3.442, 19.307], [-0.41, 7.602, 19.61], [6.972, 1.853, 15.955], [2.016, 3.497, 17.521], [2.134, 5.84, 23.943], [1.775, 10.118, 18.944], [9.825, 2.338, 23.893], [8.594, 1.664, 12.711], [7.386, 5.834, 23.945], [2.127, 9.339, 23.947], [9.779, 7.591, 21.936], [8.53, 7.587, 23.522], [9.377, 0.255, 15.361], [5.943, 9.335, 22.422], [8.495, 6.202, 19.465], [8.531, 0.584, 23.525], [0.423, 5.866, 20.34], [7.056, 4.082, 22.133], [5.336, 9.109, 15.648], [-0.01, 0.681, 18.205], [3.277, 0.586, 23.523], [4.529, 0.585, 21.938], [7.058, 0.583, 22.136], [0.486, 0.918, 16.17], [4.53, 7.584, 21.936], [3.277, 7.588, 23.52], [3.28, 4.087, 23.524], [1.128, 7.575, 16.471], [5.963, 9.297, 20.304], [-0.397, 4.41, 17.832], [0.694, 5.84, 22.416], [3.372, 9.838, 15.323], [3.01, 5.345, 19.765], [5.944, 5.834, 22.421], [7.057, 7.586, 22.134], [4.529, 4.085, 21.94], [9.781, 0.586, 21.937], [8.274, 2.924, 19.718], [9.826, 5.839, 23.89], [9.837, 4.178, 19.828], [4.77, 7.376, 18.578], [0.782, 2.815, 20.157], [1.807, 7.59, 22.128], [1.809, 0.59, 22.131], [0.379, 9.489, 20.294], [5.943, 2.332, 22.423], [5.236, 2.369, 16.757], [0.691, 9.34, 22.417], [4.912, 4.072, 15.649], [4.818, 0.448, 19.781], [9.821, 9.34, 23.892], [0.694, 2.338, 22.419], [2.132, 2.339, 23.948], [0.12, 8.083, 14.893], [8.417, 8.946, 19.467], [6.039, 5.811, 20.298], [5.807, 2.155, 20.387], [4.568, 9.335, 23.89], [8.531, 4.084, 23.52], [4.574, 2.335, 23.896], [4.576, 5.839, 23.896], [7.379, 9.336, 23.955], [1.808, 4.088, 22.133], [3.96, 1.132, 15.97], [6.786, 7.587, 19.404], [9.78, 4.085, 21.934], [6.415, 3.954, 19.499], [7.204, 10.036, 16.459], [9.028, 5.262, 15.164], [1.83, 9.826, 16.942], [9.047, 0.541, 19.841], [1.393, 3.045, 10.07], [4.65, 3.368, 18.511], [1.339, 8.634, 12.432], [5.008, 6.8, 16.282], [3.734, 9.472, 13.352], [6.905, 4.47, 17.688], [-0.145, 9.867, 13.367], [1.536, 0.239, 14.612], [8.505, 5.886, 17.105], [5.124, 0.741, 12.084], [3.047, 7.827, 15.828], [10.081, 6.424, 13.426], [6.158, 5.047, 13.654], [8.253, 3.19, 14.467], [7.03, 7.583, 17.372], [3.358, 9.41, 19.964]]}, "run_times": ["melt and quench of 2 cells with the learned potential PET-MAD, 64 runs (164 atoms): 2,555 to 6,030 s each on 4 vCPUs (AMD EPYC, Intel Xeon).", "r²SCAN relaxation, 128 runs (164 atoms): 91 to 1,056 s each on 16 vCPUs (AMD EPYC, Intel Xeon).", "HSE06 single point, 4 runs (164 atoms): 394 to 1,043 s each on 16 vCPUs (AMD EPYC, Intel Xeon)."]}